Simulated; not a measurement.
{"formula": "CoPt4Cu2", "space_group": "Cmmm", "property": "magnetic moments under pressure", "method": {"name": "r²SCAN, from cells of slightly less and more volume with the shape and atoms relaxed, at 0 K", "program": "dft", "known_error": "In our tests of r²SCAN on three strongly magnetic metals, the net moment's fall with pressure was within 12% of the measured one in two of them, but three times too small in YFe₂, and in 29 crystals whose d ln m/d ln V was 1 or more, another meta-GGA found no magnetic order in half, and typically differed by a factor of two in the rest."}, "notes": ["The values leave out spin–orbit coupling.", "The remaining notes are on the crystal's structure and ground state.", "r²SCAN puts the magnetic metals Cr, Fe and Co too low in energy beside many of their compounds, so one that has been made can seem unstable, most of all where that element is among its competing phases.", "r²SCAN can give a metal moments that are too large, or that the real one lacks, and can choose the wrong order."], "caution": "Some of these results are doubtful; see the notes after them.", "values": {"log_moment_slope_with_log_volume": -0.11, "hydrostatic_bulk_modulus_GPa": 219}, "structure": {"cell": {"a": 3.943, "b": 18.302, "c": 2.681}, "sites": [["Co", "2a", 0, 0, 0], ["Pt", "4i", 0, 0.1535, 0], ["Pt", "4j", 0, 0.4281, 0.5], ["Cu", "4j", 0, 0.2859, 0.5]], "relaxed_in": "r²SCAN", "starting_structure": "a calculated one from the Alexandria database"}, "ground_state": {"method": "r²SCAN", "program": "dft", "energy_above_hull_meV_per_atom": 92, "magnetic_order": "ferromagnetic"}, "notes_on_the_results": {"notes": ["With 2% less and more volume (steps of 0.02 in ln V), and the shape and atoms relaxed, in the same magnetic order, the pressure changes by +4.61 and −4.13 GPa, which is a bulk modulus of 219 GPa. Each 1% of volume changes a by 0.34%, b by 0.37% and c by 0.28%.", "The integral of the spin density's size, which is 0.47 μB per atom, changes by +0.17% when squeezed and by −0.28% when stretched, so d ln m/d ln V is −0.11. The net moment changes by +0.002 and −0.004 μB per formula unit.", "Its elastic constants didn't settle whether the structure is mechanically stable, and these results are for it with its symmetry kept."]}, "run_times": {"this_property": ["r²SCAN relaxation in a fixed cell, 8 runs (7 atoms, 896 k-points, spin-polarised): from 26 s (3 steps) to 45 s (2 steps) on 16 vCPUs, summing to 4.7 min."]}}